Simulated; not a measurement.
{"formula": "BaSrMgZn", "space_group": "F-43m", "property": "relaxed structure and formation energy", "method": {"name": "r²SCAN", "program": "dft", "known_error": "On alloys and other crystals with few anions or none in our tests, it missed measured formation enthalpies by 0.05 eV per atom and volumes by 1.5% on average. Its competing phases and elements may have used any of our builds. Put on one zero, their energies agreed within 0.13 meV per atom in nine of ten, but about one magnetic run in fifty ended in another state."}, "notes": ["A learned potential took the relaxation's first steps, and DFT finished it. No distortion of lower symmetry was looked for, except any that an order of spins or orbitals brings, so the crystal may be unstable against one.", "The hull is built from a list of measured and predicted phases of these elements, in the same method. Most of those were relaxed by a learned potential and then loosely by DFT, which in a few left the potential's cell as it was.", "The states at the Fermi level are averaged over about 0.1 eV.", "Our list of phases has no other structure of this formula, so none was compared."], "structure": {"cell": {"a": 8.28}, "sites": [["Ba", "4a", 0, 0, 0], ["Sr", "4b", 0.5, 0.5, 0.5], ["Mg", "4c", 0.25, 0.25, 0.25], ["Zn", "4d", 0.75, 0.75, 0.75]], "relaxed_in": "r²SCAN", "before_relaxation": {"source": "a calculated one from the Alexandria database", "space_group": "F-43m", "cell": {"a": 8.299}, "sites": [["Ba", "4a", 0, 0, 0], ["Sr", "4b", 0.5, 0.5, 0.5], ["Mg", "4c", 0.25, 0.25, 0.25], ["Zn", "4d", 0.75, 0.75, 0.75]]}}, "values": {"formation_energy_eV_per_atom": -0.061, "energy_above_hull_meV_per_atom": 87, "cohesive_energy_eV_per_atom": 1.81, "band_gap_eV": 0.0, "states_at_fermi_level_per_eV_per_atom": 0.8, "unenhanced_sommerfeld_coefficient_mJ_per_K2_per_mol_of_atoms": 1.89, "density_g_per_cm3": 3.68, "volume_Å3_per_atom": 35.48, "magnetic_order": "none", "dimensions_of_bonding": 3, "is_polar": false, "nearest_neighbours_Å": {"Ba–Zn": 3.59, "Sr–Mg": 3.59}, "neighbours": {"Ba": "4 Zn at 3.59 Å, 4 Mg at 3.59 Å and 6 Sr at 4.14 Å", "Sr": "4 Mg at 3.59 Å, 4 Zn at 3.59 Å and 6 Ba at 4.14 Å", "Mg": "4 Sr at 3.59 Å and 4 Ba at 3.59 Å", "Zn": "4 Ba at 3.59 Å and 4 Sr at 3.59 Å"}, "lowest_mixture_of_other_formulas": [{"formula": "Ba2Zn", "space_group": "I4/mmm", "share_of_atoms": 0.375, "formation_energy_eV_per_atom": -0.149, "structure_is_from": "the Materials Project"}, {"formula": "SrMg2", "space_group": "P6_3/mmc", "share_of_atoms": 0.375, "formation_energy_eV_per_atom": -0.111, "structure_is_from": "the Materials Project"}, {"formula": "SrZn", "space_group": "Pnma", "share_of_atoms": 0.25, "formation_energy_eV_per_atom": -0.201, "structure_is_from": "the Materials Project"}], "energy_above_that_mixture_meV_per_atom": 87}, "notes_on_the_results": {"notes": ["The formation energy is relative to bcc Ba, fcc Sr (ferromagnetic in r²SCAN, unlike the real metal; the moments lower that metal by about 8 meV per Sr atom), hcp Mg and hcp Zn.", "No lower state came from starting with parallel or opposed spins. The first, coarse run had moments, which died in the relaxation."]}, "run_times": {"relaxation_and_ground_state": ["The learned potential PET-MAD, first guess at the structure, which DFT may not use (4 atoms): 13 s on 4 vCPUs (Intel Xeon).", "r²SCAN single point, 6 runs: from 5 s (4 atoms, 6×6×6 k-mesh, light settings) to 13 s (8 atoms, 108 k-points, spin-polarised, light settings) on 4 vCPUs (Intel Xeon), summing to 56 s.", "r²SCAN relaxation, 2 runs (4 atoms, 7×7×7 k-mesh, spin-polarised, 4 steps): 16 to 18 s each on 4 vCPUs (Intel Xeon).", "r²SCAN relaxation (4 atoms, 12×12×12 k-mesh, 4 steps): 7 s on 16 vCPUs (Intel Xeon).", "r²SCAN single point with band energies (4 atoms, 7×7×7 k-mesh, bands at 68 k-points): 13 s on 4 vCPUs (Intel Xeon).", "Together these used 9.6 vCPU-minutes."]}}